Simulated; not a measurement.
{"formula": "MnAuAl2", "space_group": "P4/mmm", "property": "magnetocrystalline anisotropy and orbital moments", "method": {"name": "r²SCAN with spin–orbit coupling, in the projected form, by second variation, summed by tetrahedra", "program": "dft", "known_error": "On 20 ferromagnetic metals in our tests, given their measured structures and orders, it had the measured easy direction for 16 and the anisotropy constant within a factor of two for 10, but another order can reverse its sign. r²SCAN has no unique form for spins that can tilt. On 60 random magnets with small cells, in the DFT code but with smearing, older PAW data and coarser k-meshes, the spin–orbit part in its multicollinear form, which we trust less, differed from the projected form's by a median of 21%, and had the other sign for 6. In the projected form, second variation came within 10% of self-consistent runs for 56 of the 58 of those that had both."}, "notes": ["These values belong to the calculated collinear order, which may well not be the real one, and another order would have others.", "With so heavy an element, second variation can be a third off a self-consistent result.", "The anisotropy is for 0 K, and includes the dipolar energy. We haven't tested the orbital moments against measurements.", "The remaining notes are on the crystal's structure and ground state.", "r²SCAN can give a metal moments that are too large, or that the real one lacks, and can choose the wrong order."], "caution": "The crystal's structure or ground state is in some doubt; see the notes after the results.", "values": {"anisotropy_constant_MJ_per_m3": 1.28, "anisotropy_energy_meV_per_magnetic_atom": 0.48, "easy_axis": "c", "direction_is_clear_of_the_k_point_error": true, "orbital_moments_μB": {"spins along c": {"Mn": 0.015}, "spins along a": {"Mn": 0.019}}}, "structure": {"cell": {"a": 2.869, "c": 7.25}, "sites": [["Mn", "1a", 0, 0, 0], ["Au", "1b", 0, 0, 0.5], ["Al", "2h", 0.5, 0.5, 0.2344]], "relaxed_in": "r²SCAN", "starting_structure": "a calculated one from the Alexandria database"}, "ground_state": {"method": "r²SCAN", "program": "dft", "energy_above_hull_meV_per_atom": 118, "magnetic_order": "antiferromagnetic"}, "notes_on_the_results": {"notes": ["In the calculated order, spins are parallel out to 6.42 Å, and opposed in all of the Mn–Mn pairs at 7.25 Å and in all at 7.80 Å. The real crystal's pattern can be another.", "Spin–orbit coupling is added to the collinear state by second variation. In r²SCAN the spin moments within atomic spheres are Mn ±3.08, Al ±0.08 μB.", "The easy axis is c. Spins at right angles to it, along a, cost 0.48 meV per magnetic atom more, so K = 1.28 MJ/m³, to within about 0.05 from the k-points and how they are summed.", "In meV per magnetic atom, the energy along a less that along c is made of +0.58 from spin–orbit coupling in second variation with smearing, +0.03 from removing the smearing and −0.14 from the dipolar fields between the atoms (without a sample's shape). Half the change in each element's spin–orbit energy is Mn +0.20, Au +0.33, Al −0.01. That splits what two elements cause together equally between them, and would add up to the first part if second order were exact.", "Orbital moments are means over a site's atoms, projected on orthogonalised (Löwdin) atomic orbitals, in second variation, and positive where parallel to the atom's spin.", "The dipolar part is summed over the spin density of the run without spin–orbit coupling. It leaves out each atom's field on itself, taking an atom to be all the points that lie nearest to it. With touching spheres as the atoms, it would be −0.13 meV per magnetic atom, in place of −0.14.", "In its projected form, r²SCAN sees the spin density only along the direction that is being tested, so a tilt of the spins away from that direction has no exchange field.", "The finest k-mesh has 4,056 points. The directions' energies are summed on it by tetrahedra, which have no smearing but converge more slowly with the k-mesh. The density, the spin and orbital moments and the elements' shares have a Gaussian smearing of 0.1 eV. The PAW data and the cutoff, of 528 eV, are the defaults of the DFT code.", "The remaining notes are on the crystal's structure and ground state.", "The crystal's relaxation moved far from the starting structure."]}, "run_times": {"this_property": ["r²SCAN single point (8 atoms, 507 k-points, spin-polarised): 42 s on 4 vCPUs (Intel Xeon).", "NumPy and SciPy, dipolar sum over the spin density: 10 s on 4 vCPUs (Intel Xeon).", "r²SCAN single point with force-theorem magnetic anisotropy, continued from the converged state (8 atoms, 507 k-points, 4,056-point k-mesh for the non-self-consistent bands, spin-polarised): 6.8 min on 4 vCPUs (Intel Xeon).", "Together these used 31 vCPU-minutes."]}}